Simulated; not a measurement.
{"formula": "ScPtBi", "space_group": "F-43m", "property": "Seebeck coefficient against doping and temperature", "of": {"carriers": "holes"}, "method": {"name": "Boltzmann equation at a constant relaxation time, on HSE06's bands with spin–orbit coupling, as our own script fitted them to its levels and r²SCAN's", "program": "The DFT code and BoltzTraP2 26.3.1", "known_error": "In our tests on five undoped semimetals at 300 K, it had the wrong sign in two, and missed the measured coefficients by 8 to 79 μV/K, while it gave another, Fe₂VAl, a false gap of about 1 eV. In later tests with the DFT code on ScAs and WSi₂, whose bands overlap by over 1 eV, it had the right signs, and missed their small coefficients by up to 7 μV/K. In our tests on 16 doped crystals with gaps under 1 eV in r²SCAN, it missed 66 measured coefficients by 20 μV/K in the median, and nine in ten by under 70."}, "notes": ["BoltzTraP2 interpolated the bands from 87 k-points that symmetry leaves distinct, and misses further points near the edges by about 2 meV.", "Each mass is that of one parabolic band with as many holes and the same conductivity or Seebeck coefficient. Those are of the holes alone, and count the undoped crystal's own among them.", "While one sign of carrier conducts, the coefficient depends on how the relaxation time changes with energy, and not on its length. The second set of values has scattering in proportion to the density of states, which in doped crystals missed measurements by more, nearly always falling short, and sometimes had the wrong sign.", "Doping only moves the Fermi level in the static crystal's bands, which is crude at 10²¹ per cm³. Phonon drag and polarons are left out, and whether the crystal can be so doped or so heated isn't calculated."], "caution": "Some of these results are doubtful; see the notes after them.", "structure": {"cell": {"a": 6.487}, "sites": [["Sc", "4a", 0, 0, 0], ["Pt", "4c", 0.25, 0.25, 0.25], ["Bi", "4b", 0.5, 0.5, 0.5]], "relaxed_in": "r²SCAN", "starting_structure": "a calculated one, made by putting other elements into a structure from the Materials Project or the Crystallography Open Database and relaxing it with the learned potential PET-OMat"}, "values": {"net_doping_per_cm3": [1e+18, 1e+19, 1e+20, 1e+21], "seebeck_coefficient_microvolt_per_K": {"300 K": [26, 135, 65, null], "600 K": [15, 71, 116, null], "900 K": [10, 38, 136, null]}, "seebeck_coefficient_with_scattering_by_density_of_states_microvolt_per_K": {"300 K": [-43, 30, 34, null], "600 K": [-25, -3, 58, null], "900 K": [-9, 0, 57, null]}, "conductivity_over_relaxation_time_1e18_per_ohm_m_s": {"300 K": [0.73, 1.1, 7.5, null], "600 K": [2.1, 2.2, 7.3, null], "900 K": [3.9, 4.0, 7.5, null]}, "undoped_seebeck_coefficient_microvolt_per_K": {"300 K": 4, "600 K": 8, "900 K": 6}, "undoped_seebeck_coefficient_with_scattering_by_density_of_states_microvolt_per_K": {"300 K": -49, "600 K": -27, "900 K": -10}, "undoped_conductivity_over_relaxation_time_1e18_per_ohm_m_s": {"300 K": 0.72, "600 K": 2.1, "900 K": 3.9}, "undoped_carriers_of_each_sign_per_cm3": {"300 K": 3.4e+18, "600 K": 1.2e+19, "900 K": 2.7e+19}, "fermi_level_below_the_valence_band_top_eV": {"300 K": [-0.01, 0.02, 0.15, null], "600 K": [-0.02, 0.0, 0.14, null], "900 K": [-0.03, -0.01, 0.11, null]}, "conductivity_mass_in_electron_masses": {"300 K": [0.32, 0.32, 0.37, null], "600 K": [0.35, 0.36, 0.39, null], "900 K": [0.39, 0.39, 0.42, null]}, "seebeck_mass_in_electron_masses": {"300 K": [0.45, 0.45, 0.48, null], "600 K": [0.47, 0.47, 0.5, null], "900 K": [0.5, 0.5, 0.52, null]}, "highest_power_factor_over_relaxation_time_1e10_W_per_m_K2_s": {"300 K": 3.7, "600 K": 10, "900 K": 21}, "doping_at_that_power_factor_per_cm3": {"300 K": 4e+19, "600 K": 1e+20, "900 K": 8e+20}, "seebeck_coefficient_at_that_power_factor_microvolt_per_K": {"300 K": 106, "600 K": 104, "900 K": 70}, "with_a_coefficient_of_at_least_100_microvolt_per_K": {"highest_power_factor_over_relaxation_time_1e10_W_per_m_K2_s": {"900 K": 19}, "doping_at_that_power_factor_per_cm3": {"900 K": 3e+20}, "seebeck_coefficient_at_that_power_factor_microvolt_per_K": {"900 K": 100}}, "gap_of_these_bands_eV": 0.0}, "ground_state": {"method": "r²SCAN", "program": "dft", "energy_above_hull_meV_per_atom": 0, "magnetic_order": "none"}, "notes_on_the_results": {"notes": ["The bands are r²SCAN's, corrected by a fit to HSE06's own levels at 58 k-points. Near the edges the fit misses a point that is left out of it by about 2 meV, on average.", "The bands have next to no gap or overlap, against next to no gap or overlap in r²SCAN with spin–orbit coupling. A narrow gap or an overlap can change much with the method, and these results with it.", "Within 0.3 eV of their top, the valence bands have maxima at Γ (one valley).", "If the real crystal has a gap, even HSE06 may leave it too narrow or closed, since the structure was relaxed without one, which can move the bonds that set it.", "The undoped crystal's own electrons and holes change the coefficient by 10 μV/K or more up to 10¹⁹ per cm³ at 300 K, up to 10¹⁹ at 600 K and up to 10²⁰ at 900 K, and the second set's often at heavier doping and lower temperature too. Those values hang on the gap, and on giving electrons and holes the same relaxation time.", "The undoped values hang on the gap, and the coefficient above all on the assumption that electrons and holes have the same relaxation time. At 300, 600 and 900 K the two sets disagree even in its sign, so the bands alone don't settle it.", "A null Seebeck coefficient at one doping is where the Fermi level would lie over 0.5 eV beyond the gap, which wasn't calculated.", "The highest power factor is sought among the dopings of 10¹⁷ to 10²¹ per cm³ that give the coefficient the carriers' own sign, and leave the Fermi level within 0.5 eV of the gap. At 900 K it is still rising at one of those limits. At 900 K its coefficient is under 100 μV/K in size, so the carriers' own conduction of heat would leave a poor thermoelectric.", "The remaining notes are on the crystal's structure and ground state.", "The ground state's bands, in r²SCAN, touch or overlap only slightly, and that functional can close a real gap."]}, "run_times": {"this_property": ["r²SCAN+SOC single point with band energies, 6 runs (3 atoms, 9×9×9 k-mesh): from 9 s (bands at 33 k-points) to 18 s (bands at 29 k-points) on 4 vCPUs (Intel Xeon), summing to 85 s.", "Gaussian-process model of a hybrid's correction to the bands, 3 runs: 1 to 2 s each on 4 vCPUs (AMD EPYC), summing to 5 s.", "HSE06+SOC single point with band energies, 2 runs (3 atoms, 5×5×5 k-mesh, light settings): 2.5 min (bands at 20 k-points) and 6.2 min (bands at 28 k-points) on 16 vCPUs (Intel Xeon).", "BoltzTraP2, band interpolation and Boltzmann transport (3 atoms, 8 bands, 87 irreducible k-points): 15 s on 4 vCPUs (AMD EPYC).", "BoltzTraP2, band interpolation and search for valleys (3 atoms, 8 bands, 87 irreducible k-points): 13 s on 4 vCPUs (AMD EPYC).", "Together these used 2.5 vCPU-hours."]}}